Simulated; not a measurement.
{"formula": "BiAlO3", "space_group": "Pmc2_1", "property": "band gap", "method": {"name": "HSE06, without phonons or spin–orbit coupling, but for the values that name the coupling", "program": "dft", "known_error": "In our tests on 56 compounds of Tl, Pb or Bi, HSE06 without spin–orbit coupling missed the measured gap by 0.5 eV on average, and was usually too wide."}, "notes": ["HSE06's band edges were sought on its k-mesh, at points where the ground state's bands lie at or near their edges, and where its own levels pointed to a narrower gap. So a place that symmetry doesn't fix is usually taken from those bands, and is only rough.", "The change that spin–orbit coupling makes to the gap is from HSE06 made self-consistent with it.", "In our tests on 16 gaps under 4 eV, HSE06 with the coupling was 0.2 eV narrower than measured on average, and it can be 1 eV narrower in an ionic crystal.", "Coordinates of k are in the reciprocal axes of the conventional cell."], "caution": "The crystal's structure or ground state is in some doubt; see the notes after the results.", "structure": {"cell": {"a": 3.637, "b": 5.593, "c": 5.75}, "sites": [["Bi", "2a", 0, 0.1952, 0], ["Al", "2b", 0.5, 0.2953, 0.4372], ["O", "2a", 0, 0.2381, 0.3819], ["O", "2b", 0.5, 0.0222, 0.6247], ["O", "2b", 0.5, 0.4635, 0.144]], "relaxed_in": "r²SCAN", "starting_structure": "a calculated one from the Alexandria database"}, "values": {"band_gap_eV": 3.6, "gap_type": "indirect", "valence_top_at": "zone-boundary point k = (0.5, 0, 0)", "conduction_bottom_at": "near k = (0, 0.5, 0.45)", "least_direct_gap_eV": 4.02, "least_direct_gap_at": "near k = (0, 0.5, 0.42)", "band_gap_with_spin_orbit_eV": 3.27, "least_direct_gap_with_spin_orbit_eV": 3.68}, "ground_state": {"method": "r²SCAN", "program": "dft", "energy_above_hull_meV_per_atom": 59, "band_gap_eV": 2.99, "band_gap_with_spin_orbit_eV": 2.65, "magnetic_order": "none"}, "notes_on_the_results": {"notes": ["The remaining notes are on the crystal's structure and ground state.", "Another structure of this formula, one built by analogy with a form of BiGaO₃, in space group Pcca, lies 13 meV per atom below the crystal.", "Another structure of this formula, a measured one (COD 4002369) in space group R3c, lies 6 meV per atom below the crystal."]}, "run_times": {"this_property": ["HSE06 single point with band energies, 2 runs (10 atoms): 15 s (45 k-points, bands at 4 k-points) and 20 s (108 k-points, bands at 7 k-points) on 16 vCPUs (AMD EPYC).", "HSE06+SOC single point with band energies (10 atoms, 45 k-points, bands at 4 k-points): 93 s on 16 vCPUs (AMD EPYC).", "Together these used 34 vCPU-minutes."]}}